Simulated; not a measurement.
{"formula": "ErBe13", "space_group": "Fm-3c", "property": "electric field gradients and quadrupole couplings", "method": {"name": "r²SCAN", "program": "our DFT code", "known_error": "In our tests on 74 crystals, 83 quadrupole couplings of various elements lay typically 10% from the measured ones, and within 25% four times in five, though small ones can be far off."}, "notes": ["The gradients are for atoms at rest. Vzz is the tensor's principal value of largest size. A coupling is the size of eQVzz/h, for the isotope's tabulated quadrupole moment Q (Stone, IAEA, INDC(NDS)-0833, 2021). A site's number counts its element's sites in the structure's order.", "In our tests on five metals of lanthanides with 4f in the core, each relaxed in both codes, our DFT code's and VASP's gradients at atoms other than the lanthanide and Pt differed by up to a quarter, and small ones and their asymmetries by more.", "Any hyperfine field from the 4f moments of Er is left out.", "The remaining notes are on the crystal's structure and ground state.", "Er is calculated as trivalent, with its 4f electrons held in the core, so their moment and levels are left out. Its PAW file is pslibrary's, regenerated with an added f projector that was set by agreement with VASP."], "values": {"sites": {"Er": {"Vzz_1e21_V_per_m2": 0.0}, "Be1": {"Vzz_1e21_V_per_m2": 0.0}, "Be2": {"Vzz_1e21_V_per_m2": 0.14, "asymmetry": 0.63, "Vzz_axis": "towards a neighbouring Be", "isotope": "9Be", "quadrupole_coupling_size_MHz": 0.173, "highest_NQR_line_MHz": 0.092}}}, "structure": {"cell": {"a": 10.147}, "sites": [["Er", "8a", 0.25, 0.25, 0.25], ["Be", "8b", 0, 0, 0], ["Be", "96i", 0, 0.1143, 0.1767]], "relaxed_in": "r²SCAN", "starting_structure": "a calculated one from the Materials Project"}, "ground_state": {"method": "r²SCAN", "program": "our DFT code", "energy_above_hull_meV_per_atom": 0, "magnetic_order_without_4f_moments": "none"}, "notes_on_the_results": {"notes": ["At Be2, a coarser mesh of k-points changes the gradient by 6%."]}, "run_times": {"this_property": ["Our DFT code, r²SCAN single point with electric field gradients, 2 runs (28 atoms): 6 s (6×6×6 k-mesh) and 9 s (7×7×7 k-mesh) on 4 vCPUs (AMD EPYC)."]}}